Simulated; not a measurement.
{"formula": "KLi2AgI4", "space_group": "I-42m", "property": "electric field gradients and quadrupole couplings", "method": {"name": "r²SCAN+rVV10", "program": "dft", "known_error": "In our tests on 74 crystals, 83 quadrupole couplings of various elements lay typically 10% from the measured ones, and within 25% four times in five, though small ones can be far off."}, "notes": ["The gradients are for atoms at rest. Vzz is the tensor's principal value of largest size. A coupling is the size of eQVzz/h, for the isotope's tabulated quadrupole moment Q (Stone, IAEA, INDC(NDS)-0833, 2021).", "Spin–orbit coupling is left out, which can move the gradients at and beside I. In our tests it moved some heavy elements' by next to nothing, and Bi's in Bi₂Se₃ by over half.", "The remaining notes are on the crystal's structure and ground state.", "r²SCAN+rVV10 puts Cu's and Ag's filled d levels too high, so such a compound's gap is typically 1 to 2 eV too narrow, and can close.", "With spin–orbit coupling a gap in r²SCAN+rVV10 is usually too narrow, so it needn't be nearer the real one than the gap without."], "caution": "The crystal's structure or ground state is in some doubt; see the notes after the results.", "values": {"sites": {"K": {"Vzz_1e21_V_per_m2": 0.38, "asymmetry": 0.0, "isotope": "39K", "quadrupole_coupling_size_MHz": 0.559, "highest_NQR_line_MHz": 0.28}, "Li": {"Vzz_1e21_V_per_m2": 0.147, "asymmetry": 0.0, "isotope": "7Li", "quadrupole_coupling_size_MHz": 0.142, "highest_NQR_line_MHz": 0.071}, "Ag": {"Vzz_1e21_V_per_m2": 1.31, "asymmetry": 0.0}, "I": {"Vzz_1e21_V_per_m2": -12.2, "asymmetry": 0.21, "Vzz_axis": "at 90° to its shortest bond (to Ag)", "isotope": "127I", "quadrupole_coupling_size_MHz": 204, "highest_NQR_line_MHz": 60.6}}}, "structure": {"cell": {"a": 7.733, "c": 9.074}, "sites": [["K", "2a", 0, 0, 0], ["Li", "4d", 0, 0.5, 0.25], ["Ag", "2b", 0, 0, 0.5], ["I", "8i", 0.2165, 0.2165, 0.3309]], "relaxed_in": "r²SCAN+rVV10", "starting_structure": "a calculated one from the Alexandria database"}, "ground_state": {"method": "r²SCAN+rVV10", "program": "dft", "energy_above_hull_meV_per_atom": 50, "magnetic_order": "none"}, "notes_on_the_results": {"notes": ["By Löwdin's projections, I's p orbital along the axis of Vzz holds 1.93 electrons, and the two across it 1.86 each on average. These counts move charge from anions to cations, so they compare only between sites with like neighbours, and to about 0.03 electron. In our tests an imbalance of under 0.2 electron followed the gradient poorly.", "The remaining notes are on the crystal's structure and ground state.", "The crystal's relaxation moved far from the starting structure."]}, "run_times": {"this_property": ["r²SCAN+rVV10 single point with electric field gradients (8 atoms, 144 k-points): 47 s on 4 vCPUs (Intel Xeon).", "r²SCAN+rVV10 single point (8 atoms, 144 k-points): 38 s on 4 vCPUs (Intel Xeon).", "Together these used 5.7 vCPU-minutes."]}}